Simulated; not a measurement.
{"formula": "C12H12N2O3", "space_group": "P-1", "property": "band gap", "method": {"name": "HSE06, without phonons or spin–orbit coupling, but for the values that name the coupling", "program": "dft", "known_error": ""}, "notes": ["Coordinates of k are in the reciprocal axes of the conventional cell."], "structure": {"cell": {"a": 7.238, "b": 7.986, "c": 10.129, "alpha": 97.37, "beta": 97.24, "gamma": 115.11}, "sites": [["C", "2i", 0.0331, 0.2749, 0.0918], ["C", "2i", 0.0424, 0.4359, 0.3257], ["C", "2i", 0.0747, 0.6704, 0.8165], ["C", "2i", 0.1418, 0.191, 0.6776], ["C", "2i", 0.1759, 0.2563, 0.8164], ["C", "2i", 0.2141, 0.3822, 0.3734], ["C", "2i", 0.24, 0.0893, 0.6248], ["C", "2i", 0.2407, 0.3199, 0.1295], ["C", "2i", 0.3141, 0.2229, 0.9064], ["C", "2i", 0.3578, 0.4155, 0.2725], ["C", "2i", 0.3808, 0.0632, 0.7159], ["C", "2i", 0.4236, 0.1304, 0.8545], ["H", "2i", 0.0562, 0.803, 1.0087], ["H", "2i", 0.0711, 0.5907, 0.6085], ["H", "2i", 0.0388, 0.223, 0.6095], ["H", "2i", 0.1124, 0.5877, 0.3248], ["H", "2i", 0.1007, 0.3383, 0.8545], ["H", "2i", 0.1454, 0.2328, 0.3792], ["H", "2i", 0.2178, 0.0398, 0.5169], ["H", "2i", 0.3023, 0.4648, 0.4743], ["H", "2i", 0.4405, 0.5672, 0.2747], ["H", "2i", 0.4771, 0.3688, 0.2984], ["H", "2i", 0.4995, 0.2991, 0.0942], ["H", "2i", 0.464, 0.8914, 0.0781], ["O", "2i", 0.2615, 0.707, 0.8506], ["O", "2i", 0.3396, 0.006, 0.2724], ["O", "2i", 0.3991, 0.8384, 0.5585], ["N", "2i", 0.3592, 0.286, 0.047], ["N", "2i", 0.4878, 0.9582, 0.6638]], "relaxed_in": "r²SCAN+rVV10", "starting_structure": "a measured one from the Crystallography Open Database"}, "values": {"band_gap_eV": 2.6, "gap_type": "indirect", "valence_top_at": "zone-boundary point k = (0.5, −0.5, 0)", "conduction_bottom_at": "zone-boundary point k = (0, 0.5, −0.5)", "least_direct_gap_eV": 2.66, "least_direct_gap_at": "zone-boundary point k = (−0.5, 0.5, 0.5)", "band_gap_with_spin_orbit_eV": 2.6}, "ground_state": {"method": "r²SCAN+rVV10", "program": "dft", "energy_above_hull_meV_per_atom": 295, "band_gap_eV": 1.8, "magnetic_order": "none"}, "notes_on_the_results": {"notes": ["Spin–orbit coupling doesn't change the gap in r²SCAN on this structure, and so is taken not to change HSE06's.", "The remaining notes are on the crystal's structure and ground state.", "Its volume ends 7% smaller than in the measured structure from which it began. The calculation leaves out thermal and zero-point expansion."]}, "run_times": {"this_property": ["HSE06 single point with band energies (58 atoms, 18 k-points, bands at 6 k-points): 33 s on 32 vCPUs (Intel Xeon).", "r²SCAN single point, 2 runs (58 atoms): 8 s (18 k-points) and 25 s (75 k-points) on 16 vCPUs (Intel Xeon).", "r²SCAN single point with band energies, 2 runs (58 atoms, 18 k-points): 8 s (bands at 36 k-points) and 40 s (bands at 94 k-points) on 16 vCPUs.", "r²SCAN+SOC single point with band energies (58 atoms, 18 k-points, with a search for the band edges over many further k-points): 46 s on 16 vCPUs (Intel Xeon).", "Together these used 51 vCPU-minutes.", "Of these, the runs added for a study of the band edges with spin–orbit coupling (methods run: r²SCAN, r²SCAN+SOC) used 34 vCPU-minutes.", "A calculation may also rest on runs that weren't added for it."]}}